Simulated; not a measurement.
{"formula": "LiSr2ReO6", "space_group": "Fm-3m", "property": "spin–orbit splittings at the band edges", "method": {"name": "r²SCAN with spin–orbit coupling", "program": "dft", "known_error": "In our tests on 11 semiconductors with no atom heavier than tellurium, r²SCAN's split-off energies were typically 5% under the measured ones (in Carrier and Wei, arXiv:cond-mat/0403409), while its gaps are usually too narrow, and its spin splittings have had only one test against measurement (Sakano et al., arXiv:1205.3005)."}, "notes": ["The bands, and so the gap, were made self-consistent with spin–orbit coupling, with no atom moved.", "The crystal has an inversion, which with time reversal keeps every level twofold, so no band's spins are split.", "The remaining notes are on the crystal's structure and ground state.", "A real form can lie above another if it is made at high pressure or temperature. DFT can also misrank two forms, as r²SCAN puts rutile above anatase, and hcp Co above bcc.", "The gap in r²SCAN is typically 20 to 30% too narrow, by our tests."], "caution": "Some of these results are doubtful; see the notes after them.", "values": {"r²SCAN_gap_without_the_coupling_eV": 2.13, "r²SCAN_gap_with_the_coupling_eV": 2.1, "valence_top_at": "Γ", "conduction_bottom_at": "X", "valence_spin_splitting_meV": 0, "valence_spin_splitting_coefficient_α_eV_Å": 0, "conduction_spin_splitting_meV": 0, "conduction_spin_splitting_coefficient_α_eV_Å": 0}, "structure": {"cell": {"a": 7.848}, "sites": [["Li", "4a", 0, 0, 0], ["Sr", "8c", 0.25, 0.25, 0.25], ["Re", "4b", 0.5, 0.5, 0.5], ["O", "24e", 0.2618, 0, 0]], "relaxed_in": "r²SCAN", "starting_structure": "a calculated one from the Materials Project"}, "ground_state": {"method": "r²SCAN", "program": "dft", "energy_above_hull_meV_per_atom": 7, "magnetic_order": "none"}, "notes_on_the_results": {"notes": ["Without the coupling, the valence edge at Γ is a threefold level. With it, the second pair of levels there lies under 1 meV lower than the first, and the third 19 meV lower. The closest fit to one threefold level has a split-off energy of 19 meV. That doesn't count as a value, since without the coupling another level lies 504 meV lower, and the coupling here may be strong enough to mingle the two.", "Without the coupling, the conduction edge isn't a threefold level that lies clear of the other bands, so it gets no split-off energy.", "The remaining notes are on the crystal's structure and ground state.", "The crystal lies 7 meV per atom above another structure of this formula, one from the Materials Project in space group I4/m."]}, "run_times": {"this_property": ["r²SCAN+SOC single point with band energies (10 atoms, 4×4×4 k-mesh, with a search for the band edges over many further k-points): 6 s on 16 vCPUs (AMD EPYC)."]}}